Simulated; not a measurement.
{"formula": "Sc5Mg2Rh2Pt", "space_group": "P4/mbm", "property": "optical response and colour of a metal", "method": {"name": "r²SCAN", "program": "dft", "known_error": "In our tests on 21 metals, its reflectance near 633 nm missed the measured one by 4 percentage points in the median, but by 19 to 28 in copper, TiN and AuAl₂, and in an earlier test by 38 in VN."}, "notes": ["The spectrum is that of independent particles, without local fields or spin–orbit coupling. The free electrons' damping isn't calculated, but taken as 0.1 eV. The transitions between bands are smeared by 0.1 eV, and their lifetimes, which would smooth peaks and dips, are left out.", "A reflectance is a flat surface's at normal incidence, and the colour is that of its mirror reflection in daylight. They and ε are means over polarisations. The film is free-standing and has that mean ε, and the sunlight is AM1.5G. The sphere is far smaller than the wavelength, and a value for a range is a mean over photon energy.", "The lowest plasmon is taken as the first energy at which ε₁ rises through zero with an ε₂ under 2, or under 5 if that zero is sharp. The strongest peak of energy loss can lie far higher. Over 8 eV ε₁ often grazes zero, so the plasmon can be many eV wide, and another zero could have counted. Its energy hasn't been tested against measurement."], "values": {"unscreened_plasma_energy_of_free_electrons_eV": 2.65, "least_unscreened_plasma_energy_over_polarisations_eV": 2.15, "polarisation_of_plasmon_and_onset": "along c", "lowest_plasmon_eV": 11.88, "interband_onset_eV": null, "reflectance_percent": {"450 nm": 48, "550 nm": 52, "633 nm": 58, "650 nm": 59}, "permittivity_at_633_nm": {"ε1": -5.8, "ε2": 16}, "interband_ε2": {"0.5 eV": 71, "0.75 eV": 44, "1 eV": 36, "1.25 eV": 32, "1.5 eV": 23, "2 eV": 15, "3 eV": 10, "5 eV": 9.6}, "plasmonic_quality_−ε1/ε2_at_633_nm": 0.37, "colour_CIELAB": {"L*": 77, "a*": 5, "b*": 5, "C*": 7}, "sunlight_absorbed_by_an_opaque_piece_percent": 40, "daylight_through_a_10_nm_film_percent": 33, "width_of_hyperbolic_range_eV": 0.0, "absorption_of_a_small_sphere_in_water_um2_per_um3": {"400 to 700 nm": 21, "700 to 1350 nm": 5.3}, "mean_interband_ε2_from_800_to_2500_nm": 39}, "structure": {"cell": {"a": 11.044, "c": 3.342}, "sites": [["Sc", "2c", 0, 0.5, 0.5], ["Sc", "8j", 0.0665, 0.1965, 0.5], ["Mg", "4g", 0.1765, 0.6765, 0], ["Rh", "4g", 0.367, 0.867, 0], ["Pt", "2a", 0, 0, 0]], "relaxed_in": "r²SCAN", "starting_structure": "a calculated one from the Alexandria database"}, "ground_state": {"method": "r²SCAN", "program": "dft", "energy_above_hull_meV_per_atom": 69, "magnetic_order": "none"}, "notes_on_the_results": {"notes": ["The free electrons' plasma energy is 2.65 eV (2.2 across c and 3.4 along c). The plasmon is given for light polarised along c, where the crystal conducts best. That polarisation's ε₁ first rises through zero at 2.38 eV, but with an ε₂ of 12 that is too damped to count as a plasmon. The lowest zero that is sharp, or has little loss, is the plasmon at 11.88 eV.", "Up to 8 eV, the mean ε₂ of the transitions between bands has a local peak of 9.9 at 5.1 eV. For light polarised along c, the ε₂ of the transitions between bands is already over 1 at 0.3 eV, the lowest energy that is looked at, so no onset is given. A clear window, in which it stays under 1 just above the plasmon, is looked for only where the plasmon lies under 5 eV.", "At 633 nm, depending on the polarisation, it reflects 59% across c and 56% along c, a contrast of 3 points.", "Between 0.5 and 5 eV, a small sphere of it in water absorbs with its most prominent peak at 4.40 eV, where its cross-section for each volume is 54 μm² per μm³ and ε is −0.20 + 7.0i for the polarisation that absorbs most. The sphere's plasmon needs ε₁ near −3.5 and a small ε₂.", "From 3.26 eV to 3.97 eV, ε₁ is negative for one polarisation and positive for another, and that is the widest of several such stretches. But to count as hyperbolic it has to be larger in size than ε₂ in both, and no such range is 0.05 eV wide. Within that stretch it comes nearest at 3.40 eV, where ε is −0.91 + 8.1i across c and 0.44 + 10i along c."]}, "run_times": {"this_property": ["r²SCAN single point with independent-particle optics (20 atoms, 144 k-points, 72-point k-mesh for the optics, 328 bands, k·p interpolation between the k-points): 4.4 min on 4 vCPUs (Intel Xeon)."]}}